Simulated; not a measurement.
{"formula": "Pd3Hg", "space_group": "I4/mmm", "property": "optical response and colour of a metal", "method": {"name": "r²SCAN", "program": "dft", "known_error": "In our tests on 21 metals, its reflectance near 633 nm missed the measured one by 4 percentage points in the median, but by 19 to 28 in copper, TiN and AuAl₂, and in an earlier test by 38 in VN."}, "notes": ["The spectrum is that of independent particles, without local fields or spin–orbit coupling. The free electrons' damping isn't calculated, but taken as 0.1 eV. The transitions between bands are smeared by 0.1 eV, and their lifetimes, which would smooth peaks and dips, are left out.", "A reflectance is a flat surface's at normal incidence, and the colour is that of its mirror reflection in daylight. They and ε are means over polarisations. The film is free-standing and has that mean ε, and the sunlight is AM1.5G. The sphere is far smaller than the wavelength, and a value for a range is a mean over photon energy.", "The lowest plasmon is taken as the first energy at which ε₁ rises through zero with an ε₂ under 2, or under 5 if that zero is sharp."], "caution": "The crystal's structure or ground state is in some doubt; see the notes after the results.", "structure": {"cell": {"a": 4.017, "c": 7.989}, "sites": [["Pd", "2a", 0, 0, 0], ["Pd", "4d", 0, 0.5, 0.25], ["Hg", "2b", 0, 0, 0.5]], "relaxed_in": "r²SCAN", "starting_structure": "a calculated one from the Materials Project"}, "values": {"unscreened_plasma_energy_of_free_electrons_eV": 4.69, "least_unscreened_plasma_energy_over_polarisations_eV": 4.15, "polarisation_of_plasmon_and_onset": "across c", "lowest_plasmon_eV": null, "interband_onset_eV": null, "reflectance_percent": {"450 nm": 53, "550 nm": 59, "633 nm": 64, "650 nm": 64}, "permittivity_at_633_nm": {"ε1": -9.0, "ε2": 18}, "interband_ε2": {"0.5 eV": 61, "0.75 eV": 37, "1 eV": 38, "1.25 eV": 35, "1.5 eV": 28, "2 eV": 17, "3 eV": 10, "5 eV": 5.1}, "plasmonic_quality_−ε1/ε2_at_633_nm": 0.49, "colour_CIELAB": {"L*": 81, "a*": 2, "b*": 6, "C*": 6}, "sunlight_absorbed_by_an_opaque_piece_percent": 36, "daylight_through_a_10_nm_film_percent": 28, "width_of_hyperbolic_range_eV": 0.0, "absorption_of_a_small_sphere_in_water_um2_per_um3": {"400 to 700 nm": 20, "700 to 1350 nm": 4.4}, "mean_interband_ε2_from_800_to_2500_nm": 38}, "ground_state": {"method": "r²SCAN", "program": "dft", "energy_above_hull_meV_per_atom": 0, "magnetic_order": "none"}, "notes_on_the_results": {"notes": ["The free electrons' plasma energy is 4.69 eV (4.9 across c and 4.2 along c). The plasmon is given for light polarised across c, where the crystal conducts best. That polarisation's ε₁ first rises through zero at 5.85 eV, but with an ε₂ of 4.0 that is too damped to count as a plasmon. With such a loss a zero counts only if its width is under a fifth of its energy, and this one's width is 3.80 eV. That polarisation has no plasmon up to 24 eV.", "For light polarised across c, the ε₂ of the transitions between bands is already over 1 at 0.3 eV, the lowest energy that is looked at, so no onset is given.", "At 633 nm, depending on the polarisation, it reflects 65% across c and 61% along c, a contrast of 4 points.", "The absorption of a small sphere of it in water has no strong, clear peak between 0.5 and 5 eV, but rises to 91 μm² per μm³ by 5 eV. The sphere's plasmon needs ε₁ near −3.5 and a small ε₂.", "From 7.30 eV to 7.60 eV, ε₁ is negative for one polarisation and positive for another, and that is the widest of several such stretches. But to count as hyperbolic it has to be larger in size than ε₂ in both, and no such range is 0.05 eV wide. Within that stretch it comes nearest at 7.40 eV, where ε is 0.18 + 3.2i across c and −0.14 + 3.5i along c.", "The remaining notes are on the crystal's structure and ground state.", "Learned potentials relaxed some other structures of this formula and put them higher, and DFT didn't calculate them, so one may still be lower."]}, "run_times": {"this_property": ["r²SCAN single point with independent-particle optics (4 atoms, 972 k-points, 486-point k-mesh for the optics, 74 bands, k·p interpolation between the k-points): 33 s on 4 vCPUs (AMD EPYC)."]}}